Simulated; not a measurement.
{"formula": "LiSrBi", "space_group": "Pnma", "property": "surface energy and band edges", "of": {"face": "(1 0 1)", "termination": "Li, with Bi at 0.27 Å beneath it as cut"}, "method": {"name": "r²SCAN+rVV10 on a slab, with HSE06 for the band edges that are marked so", "program": "dft", "known_error": "In our tests on ten faces, ionisation energies were on average 0.4 eV off in HSE06 and 0.8 in r²SCAN, and up to 1.1 and 1.7 too low (MgO), and seven faces' affinities 0.3 and 0.4 eV off on average, and up to 0.9 and 1.2; the surface energy is untested."}, "notes": ["The band edges are the crystal's own, and leave out the face's states in the gap.", "The slab is bare and stoichiometric. A learned potential (PET-OMat) chose its cut and starting positions, from which r²SCAN+rVV10 relaxed it, with its middle held. A reconstruction may have been missed.", "The remaining notes are on the crystal's structure and ground state.", "The ground state's two gaps alone don't show whether spin–orbit coupling has inverted the bands.", "Without spin–orbit coupling, the gap in r²SCAN+rVV10 of a compound of Pb, Bi or Po can be far wider than the real one, as it is in PbTe and Bi₂Te₃.", "With spin–orbit coupling a gap in r²SCAN+rVV10 is usually too narrow, unless the bands are inverted, so it needn't be nearer the real one than the gap without."], "caution": "Some of these results are doubtful; see the notes after them.", "structure": {"cell": {"a": 8.148, "b": 4.894, "c": 8.594}, "sites": [["Li", "4c", 0.1589, 0.25, 0.0753], ["Sr", "4c", 0.0038, 0.25, 0.7077], ["Bi", "4c", 0.276, 0.25, 0.4062]], "relaxed_in": "r²SCAN+rVV10", "starting_structure": "a calculated one from the Materials Project", "slab": {"atoms": 36, "thickness_A": 17.7, "surface_cell": {"a": 4.89, "b": 11.84, "gamma": 90.0}}}, "values": {"surface_energy_J_per_m2": 0.77, "ionisation_energy_eV": 3.63, "electron_affinity_eV": 2.71, "ionisation_energy_hse06_eV": 3.64, "electron_affinity_hse06_eV": 2.6, "gap_at_face_eV": 0.68, "empty_surface_states_below_conduction_bottom_eV": 0.24, "tensile_surface_stress_averaged_over_directions_N_per_m": 0.1, "outer_atoms_move_out_from_slab_middle_A": {"Li": -0.08}}, "ground_state": {"method": "r²SCAN+rVV10", "program": "dft", "energy_above_hull_meV_per_atom": 0, "magnetic_order": "none"}, "notes_on_the_results": {"notes": ["The cut breaks 10.4 Li–Bi (3.00 to 3.12 Å) and 10.4 Sr–Bi (3.48 to 3.80 Å) bonds per nm², besides 10.4 Li–Sr (3.35 to 3.40 Å) contacts, for the two new faces together.", "The values leave out spin–orbit coupling, which takes the crystal's gap from 0.92 to 0.42 eV, and can move both band edges. If it inverts the bands, the real face may have states that cross the gap.", "Another cut of this face gives 0.73 J/m².", "The remaining notes are on the crystal's structure and ground state.", "Only estimates put some other structures of this formula higher, so one may still be lower. They rest partly on a stored DFT result in the DFT code's r²SCAN, shifted by a fit to the scale of the DFT code's r²SCAN+rVV10, and partly on a structure that a learned potential relaxed, and DFT didn't."]}, "run_times": {"this_property": ["The learned potential PET-OMat, first guess at the structure, which DFT may not use (12 atoms): 7 s on 4 vCPUs (AMD EPYC).", "The learned potential PET-OMat, screening and relaxations of candidate slabs, 4 runs (at most 128 atoms): from 33 s (1 face) to 3.7 min (13 faces) on 16 vCPUs (AMD EPYC), summing to 5.7 min.", "r²SCAN+rVV10 relaxation in a fixed cell, 10 runs (cell with vacuum): from 15 s (24 atoms, 15 k-points, 6 steps) to 58 s (24 atoms, 15 k-points, 5 steps) on 16 vCPUs, summing to 6.2 min.", "r²SCAN+rVV10 single point, 10 runs (cell with vacuum): from 9 s (24 atoms, 18 k-points) to 75 s (36 atoms, 24 k-points) on 16 vCPUs, summing to 5.7 min.", "r²SCAN+rVV10 single point, 8 runs: from 24 s (12 atoms, 108 k-points) to 50 s (24 atoms, 8 k-points, cell with vacuum) on 4 vCPUs (Intel Xeon), summing to 4.9 min.", "r²SCAN+rVV10 single point with band energies, 5 runs (36 atoms, cell with vacuum): from 34 s (18 k-points, bands at 18 k-points) to 1.8 min (24 k-points, bands at 22 k-points) on 16 vCPUs, summing to 5.8 min.", "r²SCAN+rVV10 single point with band energies (12 atoms, 54 k-points, bands at 1 k-point): 16 s on 4 vCPUs (Intel Xeon).", "HSE06 single point with band energies (12 atoms, 54 k-points, bands at 1 k-point): 13 s on 16 vCPUs (AMD EPYC).", "HSE06 single point, 5 runs (24 atoms, 8 k-points, cell with vacuum): 42 s to 2.0 min each on 16 vCPUs, summing to 7.5 min.", "Together these used 8.6 vCPU-hours.", "These runs were for 5 cuts of its faces together."]}}